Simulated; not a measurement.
{"formula": "Bi2MoO6", "space_group": "Pca2_1", "property": "electronic permittivity and Born charges", "method": {"name": "HSE06 perturbation theory, with the ions held, on the structure from r²SCAN", "program": "dft", "known_error": "In our tests of HSE06 on 19 crystals without moments, the electronic permittivity was typically 2% from the measured one, and at worst 35% too low."}, "notes": ["The indices and the reflectance, at normal incidence, hold well below the gap and above the vibrations, and the polarisability is by Clausius and Mossotti's relation. A single permittivity is a mean over directions, and the single index and the reflectance follow from the mean electronic permittivity. The principal indices are listed lowest first, and the birefringence is their spread.", "Tensors have x along a and y in the plane of a and b, and a Born tensor is that of the atom at its site's listed position, with a row for each direction of the field. An element's sites are numbered in the structure's order.", "The structure's stability wasn't tested in HSE06.", "The values leave out spin–orbit coupling."], "caution": "The crystal's structure or ground state is in some doubt; see the notes after the results.", "values": {"electronic_permittivity": 5.45, "refractive_index": 2.33, "principal_refractive_indices": [2.282, 2.346, 2.372], "birefringence": 0.09, "reflectance_below_the_gap": 0.16, "electronic_polarisability_Å3_per_formula_unit": 17.9, "electronic_permittivity_tensor": [[5.51, 0, 0], [0, 5.63, 0], [0, 0, 5.21]], "born_charges_e": [{"site": "Bi1", "mean": 4.77, "tensor": [[4.9, 0.2, -0.4], [0.85, 4.61, 0.53], [-0.26, 0, 4.81]]}, {"site": "Bi2", "mean": 4.73, "tensor": [[4.68, 0.45, -0.26], [0.8, 4.52, 0.51], [-0.14, -0.07, 5.0]]}, {"site": "Mo", "mean": 6.78, "tensor": [[7.19, -0.59, -0.51], [-0.33, 7.58, 0], [0.24, 0.1, 5.57]]}, {"site": "O1", "mean": -2.89, "tensor": [[-1.89, 1.07, 0.06], [1.02, -4.46, -1.6], [-0.26, -0.98, -2.32]]}, {"site": "O2", "mean": -2.89, "tensor": [[-2.12, 1.42, -0.01], [1.31, -4.42, -1.31], [-0.16, -0.76, -2.15]]}, {"site": "O3", "mean": -2.33, "tensor": [[-3.08, -0.33, -1.95], [-0.33, -1.2, -0.48], [-1.71, -0.46, -2.69]]}, {"site": "O4", "mean": -2.34, "tensor": [[-3.56, 0.64, 1.76], [0.62, -1.26, -0.18], [1.64, -0.28, -2.21]]}, {"site": "O5", "mean": -2.93, "tensor": [[-3.1, -0.59, -0.11], [-0.34, -2.69, -0.33], [0.17, -0.23, -2.99]]}, {"site": "O6", "mean": -2.91, "tensor": [[-3.03, -0.63, -0.22], [-0.37, -2.69, -0.32], [0.17, -0.24, -3.02]]}]}, "structure": {"cell": {"a": 5.539, "b": 16.319, "c": 5.551}, "sites": [["Bi", "4a", 0.0257, 0.0772, 0.0123], ["Bi", "4a", 0.0234, 0.5771, 0.5], ["Mo", "4a", 0.0073, 0.7496, 0.9805], ["O", "4a", 0.0724, 0.6431, 0.8836], ["O", "4a", 0.0816, 0.1445, 0.4002], ["O", "4a", 0.1976, 0.272, 0.7143], ["O", "4a", 0.2229, 0.7714, 0.6376], ["O", "4a", 0.2355, -0.0004, 0.7256], ["O", "4a", 0.2356, 0.4996, 0.2111]], "relaxed_in": "r²SCAN", "starting_structure": "a measured one from the Crystallography Open Database"}, "ground_state": {"method": "r²SCAN", "program": "dft", "energy_above_hull_meV_per_atom": 0, "magnetic_order": "none"}, "notes_on_the_results": {"notes": ["The remaining notes are on the crystal's structure and ground state.", "Only estimates put some other structures of this formula higher, so one may still be lower. They rest partly on a stored DFT result in the DFT code's r²SCAN+rVV10, shifted by a fit to the scale of the DFT code's r²SCAN, and partly on a structure that a learned potential relaxed, and DFT didn't.", "Without spin–orbit coupling, a wide gap in r²SCAN of an oxide of Bi is typically within about 10% of the measured edge of absorption."]}, "run_times": {"this_property": ["HSE06 single point (36 atoms, 12 k-points): 99 s on 16 vCPUs (AMD EPYC).", "HSE06 DFPT permittivity and Born charges with their ground state (36 atoms, 12 k-points): 13 min on 16 vCPUs (AMD EPYC).", "Together these used 4.0 vCPU-hours."]}}